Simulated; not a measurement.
{"formula": "La2PtTe", "space_group": "R3m", "property": "electric field gradients and quadrupole couplings", "method": {"name": "r²SCAN+rVV10", "program": "dft", "known_error": "These runs use's own PAW data, which differ from the ground state's."}, "notes": ["The gradients are for atoms at rest. Vzz is the tensor's principal value of largest size. A coupling is the size of eQVzz/h, for the isotope's tabulated quadrupole moment Q (Stone, IAEA, INDC(NDS)-0833, 2021). A site's number counts its element's sites in the structure's order.", "Spin–orbit coupling is left out, which can move the gradients at and beside Pt and Te. In our tests it moved some heavy elements' by next to nothing, and Bi's in Bi₂Se₃ by over half.", "We haven't compared a gradient at Pt with measurement, so the known error doesn't cover it."], "caution": "Some of these results are doubtful; see the notes after them.", "values": {"sites": {"La1": {"Vzz_1e21_V_per_m2": -8.01, "asymmetry": 0.0, "isotope": "139La", "quadrupole_coupling_size_MHz": 39.9, "highest_NQR_line_MHz": 8.55}, "La2": {"Vzz_1e21_V_per_m2": -7.93, "asymmetry": 0.0, "isotope": "139La", "quadrupole_coupling_size_MHz": 39.5, "highest_NQR_line_MHz": 8.46}, "Pt": {"Vzz_1e21_V_per_m2": 5.93, "asymmetry": 0.0, "Vzz_axis": "along c"}, "Te": {"Vzz_1e21_V_per_m2": 5.62, "asymmetry": 0.0}}}, "structure": {"cell": {"a": 4.296, "c": 23.384}, "sites": [["La", "3a", 0, 0, 0], ["La", "3a", 0, 0, 0.193], ["Pt", "3a", 0, 0, 0.5961], ["Te", "3a", 0, 0, 0.7641]], "relaxed_in": "r²SCAN+rVV10", "starting_structure": "a calculated one from the Alexandria database"}, "ground_state": {"method": "r²SCAN+rVV10", "program": "dft", "energy_above_hull_meV_per_atom": 75, "magnetic_order": "none"}, "notes_on_the_results": {"notes": ["By Löwdin's projections in the DFT code, Pt's d orbitals hold 9.00 electrons, and dxy + dx²−y² − (dxz + dyz)/2 − dz² is −0.03, with z along the axis of Vzz. These counts move charge from anions to cations, so they compare only between sites with like neighbours, and to about 0.03 electron. A positive imbalance makes Vzz more positive, but uneven p orbitals, which aren't counted, often outweigh it.", "The gradient at Pt is what is left of large parts that cancel.", "At La1, La2 and Te, a coarser mesh of k-points may change the gradient by up to a quarter, or by 0.04 × 10²¹ V/m² where it is small.", "The remaining notes are on the crystal's structure and ground state.", "Another structure of this formula, one from Alexandria in space group R-3m, lies 42 meV per atom below the crystal."]}, "run_times": {"this_property": ["r²SCAN+rVV10 single point with electric field gradients (4 atoms, 8,788 k-points): 25 s on 16 vCPUs (AMD EPYC).", "r²SCAN+rVV10 single point with electric field gradients on a coarser k-mesh as a check (4 atoms, 4,000 k-points): 2.3 min on 4 vCPUs (Intel Xeon).", "r²SCAN+rVV10 single point (4 atoms, 2,048 k-points): 74 s on 4 vCPUs (Intel Xeon).", "Together these used 21 vCPU-minutes."]}}